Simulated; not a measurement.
{"formula": "Li2B2Se5", "space_group": "C2/c", "property": "electronic permittivity and Born charges", "method": {"name": "HSE06 perturbation theory, with the ions held, on the structure from r²SCAN", "program": "dft", "known_error": "In our tests of HSE06 on 19 crystals without moments, the electronic permittivity was typically 2% from the measured one, and at worst 35% too low."}, "notes": ["The indices and the reflectance, at normal incidence, hold well below the gap and above the vibrations, and the polarisability is by Clausius and Mossotti's relation. A single permittivity is a mean over directions, and the single index and the reflectance follow from the mean electronic permittivity. The principal indices are listed lowest first, and the birefringence is their spread.", "Tensors have x along a and y in the plane of a and b, and a Born tensor is that of the atom at its site's listed position, with a row for each direction of the field. An element's sites are numbered in the structure's order.", "The structure's stability wasn't tested in HSE06.", "The remaining notes are on the crystal's structure and ground state.", "The gap in r²SCAN is typically 20 to 30% too narrow, by our tests."], "caution": "Some of these results are doubtful; see the notes after them.", "values": {"electronic_permittivity": 6.25, "refractive_index": 2.5, "principal_refractive_indices": [2.324, 2.548, 2.619], "birefringence": 0.294, "reflectance_below_the_gap": 0.184, "electronic_polarisability_Å3_per_formula_unit": 25.4, "electronic_permittivity_tensor": [[5.76, 0, 0.63], [0, 6.49, 0], [0.63, 0, 6.5]], "born_charges_e": [{"site": "Li", "mean": 1.25, "tensor": [[1.11, 0.13, -0.18], [0.16, 1.34, -0.15], [-0.11, 0, 1.3]]}, {"site": "B", "mean": 1.51, "tensor": [[1.4, 0.18, 0.16], [-0.29, 1.52, 0.26], [-0.03, -0.25, 1.59]]}, {"site": "Se1", "mean": -1.25, "tensor": [[-1.41, 0, 0.04], [0, -1.04, 0], [0.21, 0, -1.3]]}, {"site": "Se2", "mean": -0.64, "tensor": [[-0.62, -0.33, 0.09], [-0.37, -0.56, -0.55], [0.13, -0.83, -0.73]]}, {"site": "Se3", "mean": -1.49, "tensor": [[-1.19, 0, -0.09], [-0.04, -1.78, 0.15], [-0.1, -0.14, -1.51]]}]}, "structure": {"cell": {"a": 10.71, "b": 5.333, "c": 12.472, "beta": 109.99}, "sites": [["Li", "8f", 0.1237, 0.0207, 0.4323], ["B", "8f", 0.141, 0.4475, 0.7077], ["Se", "4e", 0, 0.7543, 0.25], ["Se", "8f", 0.0655, 0.3384, 0.061], ["Se", "8f", 0.245, 0.3195, 0.3391]], "relaxed_in": "r²SCAN", "starting_structure": "a measured one from the Crystallography Open Database"}, "ground_state": {"method": "r²SCAN", "program": "dft", "energy_above_hull_meV_per_atom": 0, "magnetic_order": "none"}, "notes_on_the_results": {"notes": ["Those differ slightly, which adds to the error of any difference between the runs, and can by itself fail a check.", "The field's first k-mesh was too coarse, so HSE06's response is from a finer one."]}, "run_times": {"this_property": ["HSE06 single point (18 atoms, 15 k-points): 16 s on 16 vCPUs (AMD EPYC).", "HSE06 DFPT permittivity and Born charges with their ground state (18 atoms, 15 k-points): 16 min on 16 vCPUs (AMD EPYC).", "r²SCAN DFPT permittivity and Born charges with their ground state (18 atoms, 15 k-points): 92 s on 16 vCPUs (AMD EPYC).", "r²SCAN DFPT permittivity and Born charges with their ground state (18 atoms, 50 k-points, further k-points of its own for the field's response): 38 s on 16 vCPUs (AMD EPYC).", "HSE06 DFPT permittivity and Born charges with their ground state (18 atoms, 64 k-points, further k-points of its own for the field's response): 2.7 min on 32 vCPUs (AMD EPYC).", "Together these used 6.2 vCPU-hours."]}}